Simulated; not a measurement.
{"formula": "Cu3TaTe3Se", "space_group": "R3m", "property": "band gap", "method": {"name": "HSE06, without phonons or spin–orbit coupling, but for the values that name the coupling", "program": "dft", "known_error": "In our tests on nine compounds of Cu with an early transition metal, HSE06 was usually too wide, by 0.3 eV on average, and in two such oxides of Ag it was within 0.25."}, "notes": ["The change that spin–orbit coupling makes to the gap is from HSE06 made self-consistent with it.", "Coordinates of k are in the reciprocal axes of the conventional cell."], "structure": {"cell": {"a": 8.21, "c": 10.213}, "sites": [["Cu", "9b", 0.1645, 0.8355, 0], ["Ta", "3a", 0, 0, 0.1674], ["Te", "9b", 0.1757, 0.8243, 0.2537], ["Se", "3a", 0, 0, 0.9283]], "relaxed_in": "r²SCAN+rVV10", "starting_structure": "a guess, made by putting other elements into another crystal's structure, and relaxing or resizing it with learned potentials"}, "values": {"band_gap_eV": 1.69, "gap_type": "indirect", "valence_top_at": "zone-boundary point k = (0, 0, 1.5)", "conduction_bottom_at": "zone-boundary point k = (0.5, 0, 0.5)", "least_direct_gap_eV": 2.38, "least_direct_gap_at": "zone-boundary point k = (0.5, 0, 0.5)", "band_gap_with_spin_orbit_eV": 1.61, "least_direct_gap_with_spin_orbit_eV": 2.36}, "ground_state": {"method": "r²SCAN+rVV10", "program": "dft", "energy_above_hull_meV_per_atom": 2, "band_gap_eV": 1.22, "band_gap_with_spin_orbit_eV": 1.16, "magnetic_order": "none"}, "run_times": {"this_property": ["HSE06 single point with band energies, 2 runs (8 atoms): 22 s (3×3×3 k-mesh, bands at 2 k-points) and 84 s (108 k-points, bands at 3 k-points) on 16 vCPUs (AMD EPYC).", "HSE06+SOC single point with band energies (8 atoms, 3×3×3 k-mesh, bands at 2 k-points): 2.4 min on 16 vCPUs (AMD EPYC).", "Together these used 66 vCPU-minutes."]}}